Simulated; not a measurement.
{"formula": "Mn2PtGe", "space_group": "P4/mmm", "property": "Bader charges", "method": {"name": "r²SCAN, with Bader's analysis of the density", "program": "our DFT code", "known_error": "In our tests on over 100 crystals, our DFT code's and VASP's mean charges of an element differed by 0.01 e in the median, and by about 0.3 e at most, in perchlorates, where our DFT code's match a calculation with all the electrons."}, "notes": ["Sites are numbered by element in the order of the structure's list, and are given only where an element's atoms differ by 0.05 e or more.", "A range is over the atoms of one site, which the magnetic order or its distortion makes unlike.", "A Bader charge is not an oxidation state: in a salt it's usually smaller, and in an alloy it also counts how the atoms share the space.", "Our own script averages the atoms' charges, and gives any maximum of the density on a bond between two like atoms of a non-metal or metalloid to those atoms.", "Electrons between the atoms, as in an electride, count as an atom's unless the density has a maximum there.", "The values leave out spin–orbit coupling.", "The remaining notes are on the crystal's structure and ground state.", "r²SCAN can give a metal moments that are too large, or that the real one lacks, and can choose the wrong order.", "r²SCAN's large moments on Mn made several metals' volumes over 5% too large in our tests."], "caution": "The crystal's structure or ground state is in some doubt; see the notes after the results.", "values": {"mean_charges_e": {"Mn": 0.78, "Pt": -1.27, "Ge": -0.29}, "charges_of_unlike_sites_e": {"Ge": {"from": -0.32, "to": -0.26}}, "mean_basin_volumes_Å3": {"Mn": 11.0, "Pt": 20.7, "Ge": 16.3}}, "structure": {"cell": {"a": 3.952, "c": 3.777}, "sites": [["Mn", "2e", 0, 0.5, 0.5], ["Pt", "1a", 0, 0, 0], ["Ge", "1c", 0.5, 0.5, 0]], "relaxed_in": "r²SCAN", "starting_structure": "a calculated one from the Alexandria database"}, "ground_state": {"method": "r²SCAN", "program": "our DFT code", "energy_above_hull_meV_per_atom": 10, "magnetic_order": "antiferromagnetic"}, "notes_on_the_results": {"notes": ["The remaining notes are on the crystal's structure and ground state.", "In its magnetic order, a distortion shifts atoms by up to 0.02 Å, which is averaged out in the structure that is given."]}, "run_times": {"this_property": ["Our DFT code, r²SCAN single point with Bader charges (16 atoms, 400 k-points, spin-polarised): 45 s on 16 vCPUs (Intel Xeon)."]}}